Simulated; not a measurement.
{"formula": "MgCoO3", "space_group": "Pnma", "property": "refractive index and optical absorption", "method": {"name": "r²SCAN+U by independent particles, moved to HSE06's gap, without excitons, local fields, phonons or spin–orbit coupling", "program": "dft", "known_error": "We have no test on magnets, and in our tests on 54 other crystals with direct gaps over 1.2 eV, it missed the refractive index measured below the gap by 3% on average."}, "notes": ["In a magnet one shift for all transitions is crude, and those within an ion's own shell, which colour many such crystals, are missing.", "HSE06 can hold up moments and open a false gap in a compound that is really a metal, as many with one d electron or a mixed valence are.", "The onsets share the error of HSE06's gap. In our tests on 44 magnetic insulators of 3d metals, HSE06 missed the measured gap, mostly an edge of absorption, by 0.7 eV on average, and was usually too wide.", "Coordinates of k are in the reciprocal axes of the conventional cell.", "The remaining notes are on the crystal's structure and ground state.", "In our tests on oxides, the gap in r²SCAN with a U missed measured ones by 0.5 eV on average, and was about as often too wide as too narrow.", "r²SCAN+U can choose the wrong magnetic order, or give one to a crystal that really has none."], "values": {"refractive_index_at_long_wavelengths": 3.16, "electronic_permittivity": 9.98, "refractive_index_at_589_nm": 4.24, "refractive_index_at_589_nm_by_polarisation": {"along a": 3.92, "along b": 4.33, "along c": 4.47}, "birefringence_at_long_wavelengths": 0.223, "birefringence_at_589_nm": 0.555, "abbe_number": null, "onset_of_direct_absorption_at_1_per_μm_eV": 1.66, "onset_above_band_gap_eV": 0.39, "onset_of_direct_absorption_at_10_per_μm_eV": 1.87, "direct_absorption_at_589_nm_per_μm": 26, "efficiency_of_an_ideal_solar_cell_0.5_μm_thick_by_direct_absorption_percent": 21.4}, "structure": {"cell": {"a": 5.125, "b": 7.069, "c": 4.855}, "sites": [["Mg", "4c", 0.0719, 0.25, 0.4782], ["Co", "4a", 0, 0, 0], ["O", "4c", 0.448, 0.25, 0.6272], ["O", "8d", 0.1894, 0.5655, 0.6907]], "relaxed_in": "r²SCAN+U (U = 2.3 eV on Co)", "starting_structure": "a calculated one from the Alexandria database"}, "ground_state": {"method": "r²SCAN+U", "program": "dft", "energy_above_hull_meV_per_atom": 170, "magnetic_order": "ferromagnetic"}, "notes_on_the_results": {"notes": ["Every transition is moved up by 0.76 eV, which makes the least direct gap 1.57 eV, as in HSE06. The band gap in HSE06 is 1.27 eV, and without a phonon or the flip of a spin nothing is absorbed between the two.", "The transition across r²SCAN+U's least direct gap, at the zone-boundary point k = (0.5, 0, 0.5), is forbidden or nearly so: its Kane energy 2|p|²/m is under 0.01 eV. The first transition at that point whose mean Kane energy is 1 eV or more lies 1.95 eV higher.", "Some polarisation reaches 1 per μm at 1.61 eV, and at 1.80 eV all of them do, a spread of 0.19 eV. By axis, it is first reached at 1.77 eV along a, 1.61 eV along b and 1.80 eV along c.", "Up to 9 eV, the mean ε₂, smoothed by 0.1 eV, has peaks of 13 at 2.3 eV, 12 at 3.5 eV and 6.1 at 5.2 eV.", "Light of 589 nm lies above the direct gap, so the index there is the real part of a complex one, which we haven't tested and which can change fast with the wavelength. The mean index doesn't rise from 656 nm to 486, where it is 4.39 and 3.41, so it has no Abbe number.", "Sunlight (AM1.5G) offers 36.6 mA/cm² above the band gap of 1.27 eV, of which a film 500 nm thick on a mirror, with no reflection at its front, absorbs 24.0 by direct transitions. With only the radiative loss of a perfect absorber with that gap, a film's efficiency would be 21.4%.", "The remaining notes are on the crystal's structure and ground state.", "Another structure of this formula, one from the Materials Project in space group P-1, lies 72 meV per atom below the crystal."]}, "run_times": {"this_property": ["HSE06 single point with band energies (20 atoms, 54 k-points, bands at 8 k-points, spin-polarised): 61 s on 16 vCPUs (AMD EPYC).", "r²SCAN+U single point with independent-particle optics (20 atoms, 216 k-points, 158 bands, k·p interpolation between the k-points, spin-polarised): 62 s on 16 vCPUs (AMD EPYC).", "r²SCAN+U single point with independent-particle optics (20 atoms, 216 k-points, 1 k-point for the optics, 45 empty bands, spin-polarised): 55 s on 16 vCPUs (AMD EPYC).", "Together these used 47 vCPU-minutes."]}}